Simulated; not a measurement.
{"formula": "CrFe4Ir", "space_group": "F-43m", "property": "relaxed structure and formation energy", "method": {"name": "r²SCAN", "program": "dft", "known_error": "On magnetic metals in our tests, it missed measured formation enthalpies by 0.08 eV per atom and volumes by 2% on average. Its competing phases and elements may have used any of our builds. Put on one zero, their energies agreed within 0.13 meV per atom in nine of ten, but about one magnetic run in fifty ended in another state."}, "notes": ["A learned potential took the relaxation's first steps, and DFT finished it. No distortion of lower symmetry was looked for, except any that an order of spins or orbitals brings, so the crystal may be unstable against one.", "The values with spin–orbit coupling rest on a further run, with no atom moved and the spins started along c. All the others leave it out.", "The hull is built from a list of measured and predicted phases of these elements, in the same method. Most of those were relaxed by a learned potential and then loosely by DFT, which in a few left the potential's cell as it was.", "In our tests the cohesive energies of 22 transition metals missed by 0.4 eV per atom on average, and a compound carries its elements' errors in proportion.", "The states at the Fermi level are averaged over about 0.1 eV.", "The formation energy is relative to antiferromagnetic bcc Cr, ferromagnetic bcc Fe and fcc Ir.", "Our list of phases has no other structure of this formula, so none was compared.", "r²SCAN puts the magnetic metals Cr, Fe and Co too low in energy beside many of their compounds, so one that has been made can seem unstable, most of all where that element is among its competing phases. In our tests, the formation energies of CoSb, Co₂P, Zr₂Co, HfCo₂, FeGe, FeSi and Cr₃Si lay about 0.1 to 0.2 eV per atom above measured ones, but those of Pt's alloys with Cr or Fe (CrPt₃, FePt, FePt₃ and Fe₃Pt) lay about as far below.", "r²SCAN can give a metal moments that are too large, or that the real one lacks, and can choose the wrong order."], "structure": {"cell": {"a": 6.716}, "sites": [["Cr", "4a", 0, 0, 0], ["Fe", "16e", 0.6245, 0.6245, 0.6245], ["Ir", "4c", 0.25, 0.25, 0.25]], "relaxed_in": "r²SCAN", "before_relaxation": {"source": "a calculated one from the Alexandria database", "space_group": "F-43m", "cell": {"a": 6.621}, "sites": [["Cr", "4a", 0, 0, 0], ["Fe", "16e", 0.6248, 0.6248, 0.6248], ["Ir", "4c", 0.25, 0.25, 0.25]]}}, "values": {"formation_energy_eV_per_atom": -0.003, "energy_above_hull_meV_per_atom": 113, "cohesive_energy_eV_per_atom": 4.88, "band_gap_eV": 0.0, "states_at_fermi_level_per_eV_per_atom": 0.48, "unenhanced_sommerfeld_coefficient_mJ_per_K2_per_mol_of_atoms": 1.12, "density_g_per_cm3": 10.25, "volume_Å3_per_atom": 12.62, "magnetic_order": "ferrimagnetic", "kind_of_order_is_decided_in_this_method": true, "net_moment_μB_per_formula_unit": 7.54, "formation_energy_with_spin_orbit_eV_per_atom": -0.001, "band_gap_with_spin_orbit_eV": 0.0, "states_at_fermi_level_with_spin_orbit_per_eV_per_atom": 0.47, "dimensions_of_bonding": 3, "is_polar": false, "nearest_neighbours_Å": {"Fe–Fe": 2.37, "Fe–Ir": 2.78, "Cr–Fe": 2.79}, "neighbours": {"Cr": "12 Fe at 2.79 Å and 4 Ir at 2.91 Å", "Fe": "6 Fe (3 at 2.37 and 3 at 2.38 Å), 3 Ir at 2.78 Å and 3 Cr at 2.79 Å [icosahedron]", "Ir": "12 Fe at 2.78 Å and 4 Cr at 2.91 Å"}, "lowest_mixture_of_other_formulas": [{"formula": "Fe13Ir3", "space_group": "P4/mmm", "share_of_atoms": 0.667, "formation_energy_eV_per_atom": -0.133, "structure_is_by_analogy": true}, {"formula": "Fe3Ir", "space_group": "P4/mmm", "share_of_atoms": 0.167, "formation_energy_eV_per_atom": -0.164, "structure_is_by_analogy": true}, {"formula": "Cr", "share_of_atoms": 0.167}], "energy_above_that_mixture_meV_per_atom": 113}, "run_times": {"relaxation_and_ground_state": ["The learned potential PET-OMat, first guess at the structure, which DFT may not use (6 atoms): 6 s on 4 vCPUs (AMD EPYC).", "r²SCAN single point, 13 runs (spin-polarised): from 7 s (6 atoms, 5×5×5 k-mesh) to 29 s (12 atoms, 256 k-points, light settings) on 4 vCPUs, summing to 3.0 min.", "r²SCAN single point (12 atoms, 256 k-points, spin-polarised, light settings): 18 s on 16 vCPUs (AMD EPYC).", "r²SCAN relaxation, 2 runs (6 atoms, 8×8×8 k-mesh, spin-polarised): 11 s (5 steps) and 22 s (6 steps) on 4 vCPUs (AMD EPYC).", "r²SCAN relaxation (6 atoms, 8×8×8 k-mesh, spin-polarised, 7 steps): 30 s on 16 vCPUs (Intel Xeon).", "r²SCAN single point with band energies (6 atoms, 11×11×11 k-mesh, bands at 108 k-points, spin-polarised): 24 s on 4 vCPUs (AMD EPYC).", "r²SCAN single point with density of states (6 atoms, 6×6×6 k-mesh, 12×12×12 k-mesh for the density of states, spin-polarised): 12 s on 4 vCPUs (Intel Xeon).", "r²SCAN+SOC single point with density of states (6 atoms, 6×6×6 k-mesh, 12×12×12 k-mesh for the density of states): 21 s on 16 vCPUs (AMD EPYC).", "Together these used 36 vCPU-minutes."]}}